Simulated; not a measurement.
{"formula": "Sr3CaPt2", "space_group": "C2/m", "property": "relaxed structure and formation energy", "method": {"name": "r²SCAN", "program": "our DFT code", "known_error": "On alloys and other crystals with few anions or none in our tests, it missed measured formation enthalpies by 0.05 eV per atom and volumes by 1.5% on average. Its competing phases and elements may have used any of our builds. Put on one zero, their energies agreed within 0.13 meV per atom in nine of ten, but about one magnetic run in fifty ended in another state."}, "notes": ["A learned potential took the relaxation's first steps, and DFT finished it. No distortion of lower symmetry was looked for, except any that an order of spins or orbitals brings, so the crystal may be unstable against one.", "The values with spin–orbit coupling rest on a further run, with no atom moved. All the others leave it out. In our tests on six compounds, our DFT code and VASP differed by 0.01 eV per atom on average in the coupling's effect on the formation energy.", "The hull is built from a list of measured and predicted phases of these elements, in the same method. Most of those were relaxed by a learned potential and then loosely by DFT, which in a few left the potential's cell as it was.", "In our tests the cohesive energies of 22 transition metals missed by 0.4 eV per atom on average, and a compound carries its elements' errors in proportion.", "The states at the Fermi level are averaged over about 0.1 eV.", "A label such as Sr1 counts that element's sites, in the structure's order.", "The formation energy is relative to fcc Sr (ferromagnetic in r²SCAN, unlike the real metal; the moments lower that metal by about 8 meV per Sr atom), fcc Ca and fcc Pt.", "Our list of phases has no other structure of this formula, so none was compared."], "values": {"formation_energy_eV_per_atom": -0.723, "energy_above_hull_meV_per_atom": 22, "cohesive_energy_eV_per_atom": 3.86, "band_gap_eV": 0.0, "states_at_fermi_level_per_eV_per_atom": 0.33, "unenhanced_sommerfeld_coefficient_mJ_per_K2_per_mol_of_atoms": 0.79, "density_g_per_cm3": 5.54, "volume_Å3_per_atom": 34.62, "magnetic_order": "none", "formation_energy_with_spin_orbit_eV_per_atom": -0.678, "band_gap_with_spin_orbit_eV": 0.0, "states_at_fermi_level_with_spin_orbit_per_eV_per_atom": 0.32, "dimensions_of_bonding": 3, "is_polar": false, "nearest_neighbours_Å": {"Ca–Pt": 2.9, "Sr–Pt": 3.06}, "neighbours": {"Sr1": "3 Pt (2 at 3.06 and 1 at 3.10 Å) and 2 Ca at 3.72 Å", "Sr2": "4 Pt (2 at 3.07, 1 at 3.11 and 1 at 3.29 Å), 2 Ca at 3.61 Å and 4 Sr (2 at 3.88, 1 at 3.98 and 1 at 4.00 Å)", "Sr3": "3 Pt (1 at 3.07 and 2 at 3.09 Å) and 1 Ca at 3.73 Å", "Ca": "4 Pt (2 at 2.90, 1 at 2.96 and 1 at 3.00 Å), 1 Ca at 3.40 Å and 5 Sr (2 at 3.61, 2 at 3.72 and 1 at 3.73 Å)", "Pt1": "2 Ca at 2.90 Å and 5 Sr at 3.07 to 3.29 Å", "Pt2": "2 Ca at 2.96 and 3.00 Å and 5 Sr (2 at 3.06, 2 at 3.07 and 1 at 3.11 Å)"}, "lowest_mixture_of_other_formulas": [{"formula": "Sr2Pt", "space_group": "Fm-3m", "share_of_atoms": 0.5, "formation_energy_eV_per_atom": -0.714, "structure_is_from": "Alexandria"}, {"formula": "SrCaPt", "space_group": "Pnma", "share_of_atoms": 0.5, "formation_energy_eV_per_atom": -0.775, "structure_is_by_analogy": true}], "energy_above_that_mixture_meV_per_atom": 22}, "structure": {"cell": {"a": 17.296, "b": 4.597, "c": 11.613, "beta": 115.87}, "sites": [["Sr", "4i", 0.0512, 0, 0.2369], ["Sr", "4i", 0.217, 0, 0.6059], ["Sr", "4i", 0.3372, 0, 0.9885], ["Ca", "4i", 0.4266, 0, 0.3441], ["Pt", "4i", 0.142, 0, 0.8224], ["Pt", "4i", 0.3851, 0, 0.5697]], "relaxed_in": "r²SCAN", "before_relaxation": {"source": "a calculated one from the Alexandria database", "space_group": "C2/m", "cell": {"a": 17.365, "b": 4.614, "c": 11.63, "beta": 115.61}, "sites": [["Sr", "4i", 0.0516, 0, 0.2347], ["Sr", "4i", 0.2172, 0, 0.6062], ["Sr", "4i", 0.3377, 0, 0.9878], ["Ca", "4i", 0.427, 0, 0.3438], ["Pt", "4i", 0.1422, 0, 0.8234], ["Pt", "4i", 0.3854, 0, 0.5708]]}}, "notes_on_the_results": {"notes": ["No lower state came from starting with parallel spins."]}, "run_times": {"relaxation_and_ground_state": ["The learned potential PET-MAD, first guess at the structure, which DFT may not use (12 atoms): 12 s on 4 vCPUs (AMD EPYC).", "Our DFT code, r²SCAN single point, 2 runs (12 atoms): 22 s (96 k-points, light settings) and 40 s (24 k-points, spin-polarised) on 4 vCPUs (AMD EPYC).", "Our DFT code, r²SCAN single point, 3 runs (12 atoms): from 16 s (96 k-points, spin-polarised, light settings) to 17 s (240 k-points) on 16 vCPUs (AMD EPYC), summing to 49 s.", "Our DFT code, r²SCAN relaxation (12 atoms, 108 k-points, 5 steps): 13 s on 16 vCPUs (AMD EPYC).", "Our DFT code, r²SCAN single point with band energies (12 atoms, 108 k-points, bands at 178 k-points): 18 s on 16 vCPUs (AMD EPYC).", "Our DFT code, r²SCAN single point with density of states (12 atoms, 54 k-points, 432-point k-mesh for the density of states): 17 s on 16 vCPUs (AMD EPYC).", "Our DFT code, r²SCAN+SOC single point with density of states (12 atoms, 54 k-points, 432-point k-mesh for the density of states): 59 s on 16 vCPUs (AMD EPYC).", "Together these used 47 vCPU-minutes."]}}